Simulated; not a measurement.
{"formula": "Cs2Li2ThTe4", "space_group": "C2/m", "property": "effective masses", "method": {"name": "r²SCAN+rVV10 without spin–orbit coupling or phonons, as the bare bands' conductivity masses, averaged over each edge's carriers at 300 K", "program": "The DFT code and BoltzTraP2 26.3.1", "known_error": "We have no test on the bands of thorium, whose masses depend strongly on the functional."}, "notes": ["A carrier's mass is the harmonic mean over directions.", "The distance to the next band is the least at one k-point, among the states within 0.1 eV of the edge.", "Values are capped at 50 mₑ. A heavier mass is only rough, and the interpolation's noise can make it far too light.", "In reality an actinide's 5f bands are much changed by spin–orbit coupling and by correlation, which are left out, so the figures for any edge that is made of them are only a rough guide.", "Coordinates of k are in the reciprocal axes of the conventional cell.", "The remaining notes are on the crystal's structure and ground state.", "The gap in r²SCAN+rVV10 is typically 20 to 30% too narrow, by our tests.", "With spin–orbit coupling a gap in r²SCAN+rVV10 is usually too narrow, so it needn't be nearer the real one than the gap without."], "caution": "Some of these results are doubtful; see the notes after them.", "values": {"electron_mass_mₑ": 0.71, "electron_masses_by_direction_mₑ": {"along b": 0.4, "along c": 0.57, "normal to the bc plane": "over 50"}, "electron_density_of_states_mass_mₑ": 1.7, "effective_density_of_conduction_states_at_300_K_per_cm3": 5.5e+19, "conduction_bottom_at": "zone-boundary point k = (1, 0, 0)", "distance_to_the_next_conduction_band_eV": 0.88, "hole_mass_mₑ": 1.4, "hole_masses_by_direction_mₑ": {"along b": 1.0, "at 2° from a": 1.1, "at 2° from the normal to the ab plane": 6.2}, "hole_density_of_states_mass_mₑ": 2.6, "effective_density_of_valence_states_at_300_K_per_cm3": 1.1e+20, "valence_top_at": "zone-boundary point k = (1, 0, −0.5)", "distance_to_the_next_valence_band_eV": 0.01}, "structure": {"cell": {"a": 16.936, "b": 4.648, "c": 8.765, "beta": 109.05}, "sites": [["Cs", "4i", 0.1382, 0, 0.5637], ["Li", "4i", 0.3189, 0, 0.0142], ["Th", "2a", 0, 0, 0], ["Te", "4i", 0.1937, 0, 0.1644], ["Te", "4i", 0.483, 0, 0.2322]], "relaxed_in": "r²SCAN+rVV10", "starting_structure": "a calculated one from the Alexandria database"}, "ground_state": {"method": "r²SCAN+rVV10", "program": "dft", "energy_above_hull_meV_per_atom": 0, "magnetic_order": "none"}, "notes_on_the_results": {"notes": ["Electrons, whose edge lies at the zone-boundary point k = (1, 0, 0): 0.40 mₑ along b, 0.57 along c and 270 normal to the bc plane, with a harmonic mean of 0.71. Their density-of-states mass, with all bands and valleys, is 1.69 mₑ. At the edge's own wavevector, the next band lies 0.97 eV higher. Among the states within 0.1 eV of the edge, that vertical distance falls to about 0.88 eV.", "With spin–orbit coupling the valence top is at Γ, so the holes' masses may differ from these."]}, "run_times": {"this_property": ["r²SCAN+rVV10 single point with band energies, 6 runs (9 atoms, 36 k-points): from 5 s (bands at 50 k-points) to 22 s (bands at 262 k-points) on 16 vCPUs, summing to 82 s.", "BoltzTraP2, band interpolation and Boltzmann transport (9 atoms, 5 bands, 747 irreducible k-points): 30 s on 4 vCPUs (AMD EPYC).", "Together these used 24 vCPU-minutes."]}}